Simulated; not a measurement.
{"formula": "Rb3La2AcSe6", "space_group": "C2/m", "property": "effective masses", "method": {"name": "r²SCAN+rVV10 without spin–orbit coupling or phonons, as the bare bands' conductivity masses, averaged over each edge's carriers at 300 K", "program": "The DFT code and BoltzTraP2 26.3.1", "known_error": "In our tests against HSE06 with spin–orbit coupling, r²SCAN's mean masses were 8% off for the electrons of 12 semiconductors and 13% off for the holes of nine, which were mostly too light."}, "notes": ["A carrier's mass is the harmonic mean over directions.", "The distance to the next band is the least at one k-point, among the states within 0.1 eV of the edge.", "Spin–orbit coupling on its heavy atoms can change the masses markedly.", "Coordinates of k are in the reciprocal axes of the conventional cell.", "The remaining notes are on the crystal's structure and ground state.", "The gap in r²SCAN+rVV10 is typically 20 to 30% too narrow, by our tests.", "With spin–orbit coupling a gap in r²SCAN+rVV10 is usually too narrow, so it needn't be nearer the real one than the gap without."], "values": {"electron_mass_mₑ": 0.62, "electron_masses_by_direction_mₑ": {"along b": 0.6, "at 9° from the normal to the bc plane": 0.61, "at 9° from c": 0.68}, "electron_density_of_states_mass_mₑ": 1.4, "effective_density_of_conduction_states_at_300_K_per_cm3": 4.2e+19, "conduction_bottom_at": "zone-boundary point k = (0, 1, 0)", "distance_to_the_next_conduction_band_eV": 0.21, "hole_mass_mₑ": 1.3, "hole_masses_by_direction_mₑ": {"along b": 0.96, "along a": 0.97, "normal to the ab plane": 3.5}, "hole_density_of_states_mass_mₑ": 2.3, "effective_density_of_valence_states_at_300_K_per_cm3": 8.7e+19, "valence_top_at": "Γ", "distance_to_the_next_valence_band_eV": 0.0}, "structure": {"cell": {"a": 7.771, "b": 13.461, "c": 8.305, "beta": 108.19}, "sites": [["Rb", "2a", 0, 0, 0], ["Rb", "4g", 0, 0.3343, 0], ["La", "4h", 0, 0.1667, 0.5], ["Ac", "2d", 0, 0.5, 0.5], ["Se", "4i", 0.2284, 0, 0.7068], ["Se", "8j", 0.2393, 0.3297, 0.7069]], "relaxed_in": "r²SCAN+rVV10", "starting_structure": "a calculated one from the Alexandria database"}, "ground_state": {"method": "r²SCAN+rVV10", "program": "dft", "energy_above_hull_meV_per_atom": 2, "magnetic_order": "none"}, "notes_on_the_results": {"notes": ["Two bands meet at the valence top, to within 5 meV."]}, "run_times": {"this_property": ["r²SCAN+rVV10 single point with band energies, 6 runs (12 atoms, 3×3×3 k-mesh): from 29 s (bands at 111 k-points) to 85 s (bands at 320 k-points) on 16 vCPUs, summing to 5.7 min.", "BoltzTraP2, band interpolation and Boltzmann transport (12 atoms, 9 bands, 657 irreducible k-points): 34 s on 4 vCPUs (AMD EPYC).", "Together these used 93 vCPU-minutes."]}}